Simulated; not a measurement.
{"formula": "Y2Ni3RhGa4", "space_group": "P-4m2", "property": "Bader charges", "method": {"name": "r²SCAN, with Bader's analysis of the density", "program": "our DFT code", "known_error": "In our tests on over 100 crystals, our DFT code's and VASP's mean charges of an element differed by 0.01 e in the median, and by about 0.3 e at most, in perchlorates, where our DFT code's match a calculation with all the electrons."}, "notes": ["Sites are numbered by element in the order of the structure's list, and are given only where an element's atoms differ by 0.05 e or more.", "A Bader charge is not an oxidation state: in a salt it's usually smaller, and in an alloy it also counts how the atoms share the space.", "Our own script averages the atoms' charges, and gives any maximum of the density on a bond between two like atoms of a non-metal or metalloid to those atoms.", "Electrons between the atoms, as in an electride, count as an atom's unless the density has a maximum there."], "structure": {"cell": {"a": 4.068, "c": 9.869}, "sites": [["Y", "2g", 0, 0.5, 0.2527], ["Ni", "1a", 0, 0, 0], ["Ni", "2g", 0, 0.5, 0.6292], ["Rh", "1b", 0.5, 0.5, 0], ["Ga", "1c", 0.5, 0.5, 0.5], ["Ga", "1d", 0, 0, 0.5], ["Ga", "2g", 0, 0.5, 0.8654]], "relaxed_in": "r²SCAN", "starting_structure": "a calculated one from the Alexandria database"}, "values": {"mean_charges_e": {"Y": 1.77, "Ni": -0.72, "Rh": -0.96, "Ga": -0.1}, "charges_of_unlike_sites_e": {"Ni1": -0.41, "Ni2": -0.88}, "mean_basin_volumes_Å3": {"Y": 15.3, "Ni": 16.2, "Rh": 20.2, "Ga": 15.9}}, "ground_state": {"method": "r²SCAN", "program": "our DFT code", "energy_above_hull_meV_per_atom": 14, "magnetic_order": "none"}, "run_times": {"this_property": ["Our DFT code, r²SCAN single point with Bader charges (10 atoms, 576 k-points): 52 s on 4 vCPUs (AMD EPYC)."]}}